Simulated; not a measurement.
{"material": "amorphous Si₈₅B₁₅ oxynitride with 6% N", "family": "silicate glasses and oxynitrides", "design": {"base": "Si", "second": "B", "second_percent": 15, "third": null, "third_percent": 0, "fourth": null, "fourth_percent": 0, "nitrogen": 6}, "nominal_atomic_percent": {"B": 5.23, "N": 3.91, "O": 61.24, "Si": 29.63}, "method": "One cell of this glass, which learned potentials quenched from the melt and DFT then relaxed. One cell's values scatter about the glass's. Springs kept the hot anions from pairing. So fast a quench leaves more disorder than a real glass has, and the composition may really crystallise or unmix. VASP then calculated the cells in r²SCAN+rVV10 at one k-point, without spin. A cell counts as relaxed if no force is over 0.15 eV/Å. A learned potential proposes how the ions follow a strain or a field, and directions in which it slides are pinned. That can leave one cell's modulus a fifth too high. The moduli are Voigt's averages, an upper bound. Neighbours are counted within 1.32 times the cation's usual distance to its three nearest anions, and their means are over the cations. The mean bond length averages each kind of bond's median. The formation energy is from the elements' crystals and molecules, whose runs had their own cutoff and k-meshes, with no correction. The electrons' responses are plain r²SCAN's. The spectrum is of independent electrons on a finer mesh, with the empty bands raised by HSE06's shift. Tauc's line is fitted where α is 30,000 to 200,000 per cm, and no gap is given where it ends well below the cells' lowest transitions. The index is at 633 nm, from ε∞ in a finite field, with that spectrum's dispersion.", "check_against_measurements": {"summary": "Against measurements on dense films and bulk glasses of oxides and oxynitrides, this method's mean error, and its root-mean-square error in a change, were: density 1% low and 5% (45 cases); Young's modulus 18% low and 21% (29 cases); index 1% high and 3% (34 cases); dielectric constant κ 3% low and 37% (76 cases); Tauc gap 13% low and 23% (31 cases, and 1 with no value). Over amorphous materials of all sorts, they were 1% high and 2% for 50 bond lengths, and 1% high and 13% for 53 coordination numbers. No formation energy or thermal conductivity was compared.", "properties": {"density": {"bar": "met", "least_change_taken_as_resolved": "12%"}, "Young's modulus": {"bar": "missed, with an error in a change of 21% (23% among films), against a bar of 11% and 64% for predicting no change", "least_change_taken_as_resolved": "26%"}, "refractive index": {"bar": "missed, with an error in a change of 4.1% among films, against a bar of 3.5% and 19% for predicting no change", "least_change_taken_as_resolved": "7%"}, "dielectric constant κ": {"bar": "missed, with an error in a change of 37% (45% among films), against a bar of 15% and 90% for predicting no change", "least_change_taken_as_resolved": "57%"}, "Tauc gap": {"bar": "missed, with an error in a change of 23%, against a bar of 9% and 39% for predicting no change", "least_change_taken_as_resolved": "26%"}, "mean bond length": {"bar": "missed, with an error in a change of 2.7% among films, against a bar of 2% and 22% for predicting no change", "least_change_taken_as_resolved": "4%"}, "mean coordination number": {"bar": "missed, with an error in a change of 13% (15% among films), against a bar of 10% and 69% for predicting no change", "least_change_taken_as_resolved": "17%"}}}, "atoms_in_the_cell": {"B": 5, "N": 5, "O": 60, "Si": 30}, "density_g_per_cm3": 2.271, "youngs_modulus_gpa": 85.489, "mean_coordination": 3.857, "mean_bond_length_angstrom": 1.603, "formation_energy_ev_per_atom": -2.741, "bulk_modulus_gpa": 57.272, "shear_modulus_gpa": 34.162, "failures": [], "structure_from_the_learned_potential": {"cubic_cell_side_angstrom": 11.204, "positions_angstrom": {"B": [[2.139, 4.512, 3.05], [11.102, 3.74, 9.149], [2.205, 8.606, 8.89], [1.127, 10.217, 7.243], [7.289, 5.867, 5.498]], "N": [[1.107, 0.959, 3.913], [10.617, 2.779, 10.076], [1.232, 2.843, 6.156], [4.599, 5.688, 0.454], [10.003, 0.407, 5.775]], "O": [[4.035, 7.528, 4.578], [11.172, 8.184, 1.712], [6.807, 4.612, 5.357], [5.634, 1.291, 1.432], [5.452, 2.573, 6.357], [5.692, 7.108, 2.552], [1.294, 6.485, 0.16], [1.407, 3.455, 3.434], [9.24, 1.205, 8.334], [4.125, 11.108, 10.959], [5.962, 9.266, 4.05], [5.77, 9.437, 9.652], [5.193, 3.82, 2.178], [2.056, 9.385, 7.825], [9.909, 7.015, 4.115], [0.714, 1.182, 1.053], [8.505, 6.138, 6.095], [7.738, 2.618, 9.939], [5.522, 6.886, 9.357], [1.356, 7.381, 8.902], [6.567, 10.215, 6.498], [3.105, 8.807, 9.865], [8.913, 10.001, 7.803], [7.586, 0.117, 4.4], [7.158, 8.082, 7.803], [7.635, 2.887, 1.926], [1.215, 10.401, 5.92], [1.492, 8.05, 3.908], [9.068, 4.593, 3.291], [10.821, 4.811, 5.159], [6.012, 2.248, 3.921], [10.659, 7.724, 6.63], [4.912, 0.256, 5.032], [3.229, 5.633, 9.456], [9.454, 0.988, 11.153], [9.852, 6.428, 0.287], [0.911, 5.63, 7.146], [10.215, 3.083, 1.521], [0.835, 4.668, 9.603], [10.858, 9.883, 3.851], [7.923, 7.75, 10.225], [2.644, 4.488, 1.775], [8.13, 5.19, 9.909], [7.311, 3.947, 7.742], [3.1, 1.011, 1.959], [4.755, 8.532, 0.581], [9.345, 1.932, 3.678], [5.622, 4.288, 9.645], [6.567, 6.915, 5.024], [2.421, 5.529, 3.94], [3.133, 7.281, 2.118], [10.084, 6.659, 8.901], [0.162, 10.783, 8.021], [3.399, 2.345, 4.615], [1.582, 10.142, 2.159], [0.075, 5.674, 2.436], [3.894, 2.767, 0.182], [8.521, 8.735, 5.593], [8.043, 2.262, 5.929], [10.617, 3.794, 7.863]], "Si": [[0.059, 6.809, 7.804], [9.172, 1.867, 9.785], [0.17, 11.078, 4.852], [9.415, 7.407, 5.596], [10.337, 5.471, 3.777], [7.786, 9.275, 6.931], [8.699, 1.174, 4.943], [4.422, 9.548, 10.575], [6.899, 3.318, 6.331], [9.058, 3.121, 2.626], [0.344, 4.162, 6.507], [4.778, 5.624, 9.988], [2.762, 7.088, 3.682], [7.193, 4.007, 9.326], [1.583, 0.562, 2.298], [6.141, 2.53, 2.355], [9.901, 0.043, 7.456], [4.856, 1.873, 5.007], [9.0, 6.523, 10.124], [4.563, 7.137, 1.386], [1.726, 5.933, 9.919], [10.69, 2.002, 0.427], [4.057, 4.147, 1.105], [0.662, 9.031, 2.902], [1.754, 2.42, 4.663], [11.199, 6.675, 1.151], [5.571, 7.704, 4.06], [6.609, 8.075, 9.311], [4.159, 1.221, 0.762], [6.252, 10.57, 4.946]]}}, "structure_relaxed_by_dft": {"cubic_cell_side_angstrom": 11.21, "positions_angstrom": {"B": [[2.124, 4.522, 3.061], [11.109, 3.745, 9.153], [2.216, 8.602, 8.89], [1.116, 10.22, 7.245], [7.3, 5.874, 5.502]], "N": [[1.111, 0.961, 3.917], [10.634, 2.769, 10.073], [1.216, 2.836, 6.164], [4.581, 5.693, 0.452], [10.002, 0.407, 5.773]], "O": [[4.038, 7.524, 4.589], [11.189, 8.182, 1.718], [6.828, 4.612, 5.359], [5.637, 1.307, 1.422], [5.46, 2.572, 6.356], [5.685, 7.102, 2.553], [1.301, 6.489, 0.155], [1.401, 3.454, 3.439], [9.236, 1.209, 8.338], [4.121, 11.11, 10.973], [5.953, 9.268, 4.046], [5.782, 9.439, 9.664], [5.19, 3.827, 2.175], [2.031, 9.385, 7.837], [9.93, 7.018, 4.125], [0.728, 1.185, 1.052], [8.516, 6.151, 6.106], [7.752, 2.622, 9.957], [5.535, 6.888, 9.372], [1.368, 7.373, 8.903], [6.56, 10.21, 6.491], [3.118, 8.807, 9.861], [8.9, 10.014, 7.808], [7.583, 0.119, 4.399], [7.161, 8.08, 7.806], [7.64, 2.904, 1.923], [1.208, 10.407, 5.92], [1.489, 8.066, 3.921], [9.082, 4.602, 3.285], [10.825, 4.806, 5.164], [6.014, 2.257, 3.917], [10.675, 7.731, 6.642], [4.911, 0.264, 5.02], [3.238, 5.631, 9.451], [9.472, 0.983, 11.16], [9.869, 6.422, 0.292], [0.915, 5.629, 7.146], [10.228, 3.087, 1.513], [0.841, 4.668, 9.607], [10.856, 9.895, 3.843], [7.937, 7.754, 10.233], [2.645, 4.503, 1.791], [8.148, 5.19, 9.909], [7.312, 3.942, 7.751], [3.112, 1.017, 1.97], [4.747, 8.531, 0.581], [9.344, 1.934, 3.666], [5.638, 4.288, 9.671], [6.572, 6.918, 5.025], [2.401, 5.539, 3.956], [3.124, 7.281, 2.13], [10.099, 6.671, 8.916], [0.146, 10.789, 8.021], [3.402, 2.364, 4.613], [1.587, 10.149, 2.161], [0.095, 5.673, 2.442], [3.876, 2.773, 0.182], [8.531, 8.742, 5.594], [8.05, 2.26, 5.928], [10.607, 3.823, 7.874]], "Si": [[0.064, 6.806, 7.814], [9.18, 1.86, 9.794], [0.169, 11.087, 4.85], [9.431, 7.417, 5.604], [10.353, 5.474, 3.781], [7.783, 9.275, 6.931], [8.703, 1.175, 4.936], [4.429, 9.552, 10.581], [6.909, 3.318, 6.336], [9.069, 3.13, 2.616], [0.339, 4.158, 6.515], [4.784, 5.625, 9.994], [2.756, 7.096, 3.697], [7.206, 4.008, 9.337], [1.593, 0.565, 2.304], [6.146, 2.543, 2.351], [9.894, 0.045, 7.456], [4.856, 1.883, 5.003], [9.013, 6.525, 10.137], [4.552, 7.138, 1.389], [1.736, 5.929, 9.924], [10.708, 2.002, 0.422], [4.047, 4.156, 1.106], [0.664, 9.041, 2.905], [1.752, 2.423, 4.675], [0.007, 6.673, 1.153], [5.574, 7.701, 4.061], [6.62, 8.076, 9.318], [4.158, 1.227, 0.758], [6.248, 10.573, 4.939]]}}, "run_times": ["melt and quench on the learned potential PET-MAD-S 1.6 (with VASP's single points, to correct its pressure), 6 runs (98 to 103 atoms): 6,037 to 6,638 s each on 4 vCPUs (AMD EPYC).", "r²SCAN+rVV10 relaxation in VASP, 6 runs (98 to 103 atoms): 210 to 751 s each on 16 vCPUs (AMD EPYC, Intel Xeon).", "r²SCAN response to a field in VASP, 4 runs (98 to 103 atoms): 755 to 2,347 s each on 16 vCPUs (AMD EPYC, Intel Xeon).", "r²SCAN response to a field in VASP (again, by damped steps, as the Born charges had missed their sum rule), 3 runs (98 to 103 atoms): 2,187 to 3,184 s each on 16 vCPUs (AMD EPYC).", "r²SCAN+rVV10 force constants in VASP, 4 runs (98 to 103 atoms): 532 to 809 s each on 16 vCPUs (AMD EPYC).", "r²SCAN+rVV10 elastic constants in VASP, 6 runs (98 to 103 atoms): 805 to 1,192 s each on 16 vCPUs (AMD EPYC, Intel Xeon).", "HSE06 levels in VASP, 4 runs (98 to 103 atoms): 121 to 398 s each on 16 vCPUs (AMD EPYC, Intel Xeon).", "r²SCAN optical spectrum in VASP, 4 runs (98 to 103 atoms): 625 to 789 s each on 16 vCPUs (AMD EPYC)."]}